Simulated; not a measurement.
{"step": "SiH3F* → SiH2F* + H*", "face": "W(110)", "about": "Part of a network of reactions for the thermal atomic layer deposition of W on itself. The slab was cut from the crystal at rev-vdW-DF2's lattice (a = 3.172 Å), and is 6.7 Å thick, with its lowest 50% of atoms held. In rev-vdW-DF2's tests of this slab with Cl, CO and an adatom, a finer k-mesh than the energies' moved an energy of adsorption by up to 0.04 eV (2.1%), a wider cell (where the site was the same) by 0.010 eV (0.5%), and more held layers by 0.02 eV (0.8%), where the percentages are of those energies' mean size.", "method": "Plane-wave PAW DFT in our DFT code. rev-vdW-DF2 made the structures and vibrations, from starts that learned potentials proposed, and r²SCAN+rVV10, optB88-vdW and RPBE are single points on those structures. optB88-vdW is close kin to rev-vdW-DF2, so their agreement shows little, and RPBE has no dispersion, so it binds large fragments too weakly. A star marks what is adsorbed. Each fragment is alone in its cell on a clean face, where a film that grows is crowded and rough. Energies are electronic, with no zero-point energy unless they say so. The slab is W64, with its lowest 32 atoms held, in a cell of 1.14 nm² by 22.5 Å, with a dipole correction. Its k-mesh is 3×3 for structures and 3×3 for energies, which are extrapolated from a Gaussian smearing of 0.2 eV. Each energy had a search for lower electronic states. rev-vdW-DF2's also tested for a magnet, and the other methods have spin only where it found one. Wavenumbers are with the slab held still, so by the reduced mass the stretch of a bond to one of its atoms is too low, by up to about half where that atom is much the lighter. Reactants and products are each at their lowest found, and apart, from runs that aren't among those timed here. For a metal complex that any cycle doses, a whole silane, H2, O2, O3 and N2O, that is only among the forms in which it lands from the gas. Free molecules and solids were relaxed in rev-vdW-DF2 too, in cells and meshes of their own, and each method has one cutoff for them and the slab. Atoms count as bonded within 1.22 times the sum of their covalent radii plus 0.1 Å, and hollows of different stacking aren't told apart.", "search": "The learned potential PET-MAD began 18 scans and 40 guesses with the bonds half made, and refined the lowest, which it also tried at 24 other places. Another learned potential climbed from 32 copies of the lowest tops. DFT tried 2 of the lowest paths, and a lower one may exist. Moves between sites and conformers are taken to be faster than the step. One calculator jumped between all these structures, which is the likely cause of any warning on its trajectory's energy.", "known_errors": ["Against 15 barriers of small molecules on Ru, Rh, Ir and NiAl, derived from measurements (three are those of functionals that match molecular beams, one of them RPBE), the mean absolute error was 0.41 eV (46% of the mean size) in rev-vdW-DF2, 0.50 (55%) in r²SCAN+rVV10, 0.35 (39%) in optB88-vdW and 0.16 (18%) in RPBE. On average rev-vdW-DF2 put the 7 from the gas 0.56 eV (77%) too low, the 5 splittings on the surface 0.29 eV (31%) too low and the 3 recombinations 0.28 eV (22%) too high. In rev-vdW-DF2, 29 differences between them of over 0.2 eV (0.87 on average) were 58% off, and 86% had the right sign. So rev-vdW-DF2 missed our pass mark (0.2 eV and 25%, with differences under 50% off and 85% right in sign). RPBE met it. Trends between faces are barely tested. No measured case had a halogen, a precursor or a large ligand, or was on Mo or a silicide.", "A random 162 steps were searched again on PET-MAD alone, about three times as hard and from another seed. In rev-vdW-DF2 its top was over 0.1 eV lower (about 14% of a typical barrier) in 24, and that much higher in 11. Only 10 of the lower ones were converged saddles that lead to the products, and those were at most 0.5 eV lower.", "As a test of the program alone, VASP made r²SCAN+rVV10 single points on the same structures for 1099 steps of smaller fragments without spin. Its barriers differed from our DFT code's by a mean 0.004 eV (0.6% of their mean size), and by at most 0.03."], "outcome": "The top is a saddle that was converged on DFT's forces, with a negative curvature along its mode. DFT relaxations from its two sides gave the structures before and after it. Those could stop at 0.05 eV/Å, so either may be a shelf and no true minimum.", "top_above_the_reactants_eV": {"rev-vdW-DF2": 0.04, "r²SCAN+rVV10": 0.04, "optB88-vdW": 0.04, "RPBE": 0.05, "range": "0.01 eV, of values near zero (0.00 eV without RPBE)"}, "top_above_the_free_molecule_eV": {"rev-vdW-DF2": -2.68, "r²SCAN+rVV10": -3.19, "optB88-vdW": -2.45, "RPBE": -2.08, "range": "1.11 eV, 43% of their mean size (0.74 eV without RPBE)", "signs": "agree"}, "reaction_energy_eV": {"rev-vdW-DF2": -0.34, "r²SCAN+rVV10": -0.38, "optB88-vdW": -0.33, "RPBE": -0.35, "range": "0.05 eV, 14% of their mean size (0.05 eV without RPBE)", "signs": "agree"}, "rates": {"about": "By transition-state theory, at kT/h over the highest in free energy of the top and the two sides, with no tunnelling, diffusion or count of equivalent paths. Where two fragments meet, a constant is per site, and is to be multiplied by both coverages. The adsorbate's atoms vibrate harmonically on a rigid slab, with imaginary modes and those under 50 cm⁻¹ raised to that, which understates the entropy of what is loosely bound.", "°C": [200, 300, 400], "forward": {"rev-vdW-DF2_zero_point_change_to_the_top_eV": -0.04, "rev-vdW-DF2_prefactor_over_the_top_at_300_°C_per_s": "6.3e+12", "log10_rate_constant_per_s": {"rev-vdW-DF2": [12.8, 12.8, 12.8], "r²SCAN+rVV10": [12.7, 12.7, 12.8], "optB88-vdW": [12.7, 12.8, 12.8], "RPBE": [12.7, 12.7, 12.8], "range": [0.1, 0.1, 0.0], "range_without_RPBE": [0.1, 0.1, 0.0]}}, "backward": {"rev-vdW-DF2_zero_point_change_to_the_top_eV": -0.01, "rev-vdW-DF2_prefactor_over_the_top_at_300_°C_per_s": "7.6e+12", "log10_rate_constant_per_s": {"rev-vdW-DF2": [9.0, 9.7, 10.2], "r²SCAN+rVV10": [8.5, 9.3, 9.9], "optB88-vdW": [9.1, 9.8, 10.3], "RPBE": [8.8, 9.6, 10.1], "range": [0.6, 0.5, 0.4], "range_without_RPBE": [0.6, 0.5, 0.4]}}, "from_the_gas": {"about": "Of an ideal gas that is trapped at every collision, and then either leaves or takes this step, on 15 sites a nm².", "collisions_per_site_and_s_at_10_Pa": [11000.0, 10000.0, 9600.0], "log10_chance_per_collision": {"rev-vdW-DF2": [0.0, 0.0, 0.0], "r²SCAN+rVV10": [0.0, 0.0, 0.0], "optB88-vdW": [0.0, 0.0, 0.0], "RPBE": [0.0, 0.0, 0.0], "range": [0.0, 0.0, 0.0], "range_without_RPBE": [0.0, 0.0, 0.0]}}}, "in_rev-vdW-DF2": {"apart": {"SiH3F*": "Si to 3 W; H to 1 W (×3)", "SiH2F*": "Si to 3 W; H to 1 W (×2)", "H*": "H to 3 W"}, "along_the_path": {"before": {"eV_against_the_top_on_the_structures_mesh": -0.04, "parting_Si2–H4_Å": 1.74, "bonded": "Si to 3 W; H to 1 W (×3)"}, "top": {"eV_against_the_top_on_the_structures_mesh": 0.0, "parting_Si2–H4_Å": 1.95, "bonded": "Si to 3 W; H to 1 W (×3)"}, "after": {"eV_against_the_top_on_the_structures_mesh": -0.35, "parting_Si2–H4_Å": 3.25, "bonded": "Si to 3 W; H to 1 W (×2); H to 3 W"}}, "at_the_top": {"bonds_to_the_slab_Å": {"Si2–W(s)": [2.47, 2.53, 2.6], "H3–W(s)": [1.86], "H4–W(s)": [1.8], "H5–W(s)": [1.84]}, "own_bonds_Å": {"F1–Si2": 1.61, "Si2–H3": 1.73, "Si2–H5": 1.71}, "bader_charge_e": -0.75, "bader_charges_e": {"F1": -0.85, "Si2": 1.53, "H3": -0.53, "H4": -0.36, "H5": -0.54}, "work_function_eV": {"clean": 5.02, "with_it": 5.17}, "d_band_centre_of_the_bonded_atoms_when_clean_eV": 0.0, "largest_move_of_a_slab_atom_Å": 0.1, "wavenumbers_cm-1": "426i 104 143 242 268 298 416 580 616 866 1042 1124 1493 1569 1665", "structure_Å": "F1 0.00 0.00 3.46; Si2 -0.21 0.01 1.87; H3 -1.66 0.96 1.91; H4 0.74 1.71 1.68; H5 -0.91 -1.55 1.88; W(s) -1.77 1.02 0.05; W(s) -0.78 -1.64 0.04; W(s) 1.11 1.02 0.05"}}, "doubts": ["Some of these results are doubtful; see the notes after them."], "notes_on_the_results": {"doubts": ["On PET-MAD the molecule broke as it landed in 18 of 40 tries, so it probably also has a faster way to split than this one."]}, "run_times": ["a search for a fragment's poses with the learned potential PET-MAD (69 atoms): 195 s on 16 vCPUs (AMD EPYC).", "a search for a step's saddles with the learned potential PET-MAD (69 atoms): 237 s on 16 vCPUs (Intel Xeon).", "rev-vdW-DF2 search for a saddle and its ends in our DFT code, with the learned potential PET-MAD choosing the steps (69 atoms): 1,062 s on 16 vCPUs (Intel Xeon).", "rev-vdW-DF2 relaxation of a slab in our DFT code (64 atoms): 78 s on 16 vCPUs (Intel Xeon).", "rev-vdW-DF2 single point on a slab in our DFT code, with a search for lower electronic states, 3 runs (64 to 69 atoms): 35 to 359 s each on 16 vCPUs (AMD EPYC, Intel Xeon).", "r²SCAN+rVV10 single point on a slab in our DFT code, with a search for lower electronic states, 2 runs (64 to 69 atoms): 196 to 339 s each on 16 vCPUs (AMD EPYC, Intel Xeon).", "optB88-vdW single point on a slab in our DFT code, with a search for lower electronic states, 2 runs (64 to 69 atoms): 47 to 75 s each on 16 vCPUs (AMD EPYC).", "RPBE single point on a slab in our DFT code, with a search for lower electronic states, 2 runs (64 to 69 atoms): 36 to 42 s each on 16 vCPUs (AMD EPYC).", "searches for saddles and their ends with a learned potential, and not DFT (69 atoms): 24 s on one shared H100.", "rev-vdW-DF2 force constants of an adsorbate by finite differences in our DFT code (69 atoms): 920 s on 16 vCPUs (Intel Xeon)."]}